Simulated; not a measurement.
{"formula": "Rh2Si", "space_group": "Pnma", "property": "relaxed structure and ground state", "method": {"name": "revPBE", "program": "dft", "in_general": "The crystal is relaxed with density functional theory in a plane-wave PAW code, using revPBE, a GGA functional, with spin. DFT starts from a learned potential's guess (PET-MAD or PET-OMat) where that lies near the starting structure, and from the starting structure too where the guess goes far. A few collinear magnetic orders are tried wherever a moment survives, and the relaxation keeps the starting symmetry unless such an order lowers it. All this is at 0 K, for perfectly ordered crystals, without zero-point energy, spin–orbit coupling, a Hubbard U or long-range dispersion forces."}, "structure": {"cell": {"a": 5.512, "b": 3.97, "c": 7.448}, "sites": [["Rh", "4c", 0.0261, 0.25, 0.1962], ["Rh", "4c", 0.1588, 0.25, 0.5701], ["Si", "4c", 0.2228, 0.25, 0.8939]], "relaxed_in": "revPBE", "starting_structure": "a calculated one from the Materials Project", "before_relaxation": {"space_group": "Pnma", "cell": {"a": 5.457, "b": 3.926, "c": 7.376}, "sites": [["Rh", "4c", 0.027, 0.25, 0.1964], ["Rh", "4c", 0.159, 0.25, 0.5699], ["Si", "4c", 0.2232, 0.25, 0.8937]]}}, "values": {"volume_Å3_per_atom": 13.58, "density_g_per_cm3": 9.53, "formation_energy_eV_per_atom": -0.708, "band_gap_eV": 0.0, "magnetic_order": "none"}, "notes_on_the_results": {"notes": ["Relaxed Rh₂Si: space group Pnma, 12 atoms in the primitive cell, 13.58 Å³ per atom, 9.53 g/cm³", "Neighbours: Rh1 has 5 Si (3 at 2.50 and 2 at 2.83 Å) and 8 Rh at 2.80 to 2.88 Å. Rh2 has 5 Si (4 at 2.42 to 2.47 and 1 at 3.12 Å) and 8 Rh at 2.80 to 2.88 Å. Si has 10 Rh (7 at 2.42 to 2.50 and 3 at 2.83 to 3.12 Å). The shortest Si–Si distance is 3.49 Å.", "Formation energy: −0.708 eV per atom, from fcc Rh (space group Fm-3m) and Si (space group Fd-3m).", "Magnetism: no moments. No lower state came from starting with parallel or opposed spins.", "Band gap (revPBE): none, so it is a metal. The density of states at the Fermi level, averaged over about 0.1 eV, is 0.85 per eV per atom."]}, "run_times": {"this_calculation": ["revPBE single point, 11 runs (12 atoms): from 6 s (60 k-points, spin-polarised) to 21 s (540 k-points) on 4 vCPUs (AMD EPYC), summing to 2.2 min.", "revPBE relaxation (12 atoms, 240 k-points, 7 steps): 9 s on 16 vCPUs (AMD EPYC).", "revPBE single point with band energies (12 atoms, 280 k-points, bands at 254 k-points): 9 s on 16 vCPUs (AMD EPYC).", "Together these used 13 vCPU-minutes."]}}